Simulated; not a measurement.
{"formula": "C18H13BrSe", "space_group": "P-1", "property": "spin–orbit splittings at the band edges", "method": {"name": "r²SCAN with spin–orbit coupling", "program": "dft", "known_error": "In our tests on 11 semiconductors with no atom heavier than tellurium, r²SCAN's split-off energies were typically 5% under the measured ones (in Carrier and Wei, arXiv:cond-mat/0403409), while its gaps are usually too narrow, and its spin splittings have had only one test against measurement (Sakano et al., arXiv:1205.3005)."}, "notes": ["The bands, and so the gap, were made self-consistent with spin–orbit coupling, with no atom moved.", "The crystal has an inversion, which with time reversal keeps every level twofold, so no band's spins are split.", "Coordinates of k are in the reciprocal axes of the conventional cell.", "The remaining notes are on the crystal's structure and ground state.", "In a crystal of molecules, the gap in r²SCAN+rVV10 was typically 35 to 45% narrower than by G₀W₀ in our tests."], "structure": {"cell": {"a": 5.562, "b": 10.995, "c": 11.411, "alpha": 98.05, "beta": 95.16, "gamma": 98.34}, "sites": [["C", "2i", 0.0242, 0.2713, 0.0318], ["C", "2i", 0.0355, 0.1963, 0.122], ["C", "2i", 0.0698, 0.8863, 0.7045], ["C", "2i", 0.0917, 0.0311, 0.2759], ["C", "2i", 0.1023, 0.7948, 0.7786], ["C", "2i", 0.1304, 0.642, 0.961], ["C", "2i", 0.1961, 0.2371, 0.9422], ["C", "2i", 0.1995, 0.1115, 0.1007], ["C", "2i", 0.2313, 0.0298, 0.1789], ["C", "2i", 0.2456, 0.6965, 0.7692], ["C", "2i", 0.2599, 0.6262, 0.8608], ["C", "2i", 0.2699, 0.3867, 0.6104], ["C", "2i", 0.2853, 0.6491, 0.277], ["C", "2i", 0.3105, 0.2676, 0.6253], ["C", "2i", 0.3119, 0.1298, 0.988], ["C", "2i", 0.3241, 0.5297, 0.2916], ["C", "2i", 0.4526, 0.488, 0.6532], ["C", "2i", 0.4684, 0.7502, 0.3179], ["H", "2i", 0.1, 0.2071, 0.8527], ["H", "2i", 0.1091, 0.9648, 0.3368], ["H", "2i", 0.0983, 0.4003, 0.5648], ["H", "2i", 0.1536, 0.584, 0.0293], ["H", "2i", 0.1103, 0.6626, 0.2352], ["H", "2i", 0.1703, 0.1884, 0.5904], ["H", "2i", 0.1815, 0.4506, 0.2607], ["H", "2i", 0.2713, 0.0445, 0.9228], ["H", "2i", 0.3355, 0.3164, 0.936], ["H", "2i", 0.3568, 0.9635, 0.1668], ["H", "2i", 0.3734, 0.5539, 0.8545], ["H", "2i", 0.4394, 0.8437, 0.3072], ["H", "2i", 0.5109, 0.1536, 0.0056], ["Se", "2i", 0.4035, 0.6529, 0.6287], ["Br", "2i", 0.2611, 0.908, 0.5758]], "relaxed_in": "r²SCAN+rVV10", "starting_structure": "a measured one from the Crystallography Open Database"}, "values": {"r²SCAN_gap_without_the_coupling_eV": 2.63, "r²SCAN_gap_with_the_coupling_eV": 2.63, "valence_top_at": "near k = (0.17, −0.42, 0)", "conduction_bottom_at": "near k = (0.49, −0.38, 0.35)", "valence_spin_splitting_meV": 0, "valence_spin_splitting_coefficient_α_eV_Å": 0, "conduction_spin_splitting_meV": 0, "conduction_spin_splitting_coefficient_α_eV_Å": 0}, "ground_state": {"method": "r²SCAN+rVV10", "program": "dft", "energy_above_hull_meV_per_atom": 177, "magnetic_order": "none"}, "notes_on_the_results": {"notes": ["Without the coupling, neither edge is a threefold level that lies clear of the other bands, so no split-off energy is given."]}, "run_times": {"this_property": ["r²SCAN single point, 2 runs (66 atoms): 18 s (16 k-points) and 47 s (63 k-points) on 16 vCPUs (Intel Xeon).", "r²SCAN single point with band energies, 3 runs (66 atoms, 16 k-points): from 20 s (bands at 30 k-points) to 36 s (bands at 46 k-points) on 16 vCPUs (Intel Xeon), summing to 84 s.", "r²SCAN+SOC single point with band energies (66 atoms, 16 k-points, with a search for the band edges over many further k-points): 57 s on 16 vCPUs (Intel Xeon).", "Together these used 55 vCPU-minutes."]}}